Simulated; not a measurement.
{"formula": "YbPtGe2", "space_group": "Immm", "property": "relaxed structure and formation energy", "method": {"name": "r²SCAN", "program": "dft", "known_error": "On alloys and other crystals with few anions or none in our tests, it missed measured formation enthalpies by 0.05 eV per atom and volumes by 1.5% on average. Its competing phases and elements may have used any of our builds. Put on one zero, their energies agreed within 0.13 meV per atom in nine of ten, but about one magnetic run in fifty ended in another state."}, "notes": ["A learned potential took the relaxation's first steps, and DFT finished it. No distortion of lower symmetry was looked for, except any that an order of spins or orbitals brings, so the crystal may be unstable against one.", "The hull is built from a list of measured and predicted phases of these elements, in the same method. Most of those were relaxed by a learned potential and then loosely by DFT, which in a few left the potential's cell as it was.", "In our tests the cohesive energies of 22 transition metals missed by 0.4 eV per atom on average, and a compound carries its elements' errors in proportion.", "The states at the Fermi level are averaged over about 0.1 eV.", "A label such as Yb1 counts that element's sites, in the structure's order.", "The formation energy is relative to fcc Yb, fcc Pt and diamond Ge.", "Our list of phases has no other structure of this formula, so none was compared.", "r²SCAN binds trivalent Yb too weakly, by about 0.6 eV for each Yb atom beyond its usual error, and divalent YbCl₂ by 0.4, in our tests against measurement. It also puts Yb's filled 4f levels too high, which narrows the gap of a compound of divalent Yb or closes it."], "caution": "Some of these results are doubtful; see the notes after them.", "values": {"formation_energy_eV_per_atom": -0.855, "energy_above_hull_meV_per_atom": 0, "cohesive_energy_eV_per_atom": 4.72, "band_gap_eV": 0.0, "states_at_fermi_level_per_eV_per_atom": 0.53, "unenhanced_sommerfeld_coefficient_mJ_per_K2_per_mol_of_atoms": 1.25, "density_g_per_cm3": 11.05, "volume_Å3_per_atom": 19.29, "magnetic_order": "none", "formation_energy_with_spin_orbit_eV_per_atom": -0.856, "band_gap_with_spin_orbit_eV": 0.0, "states_at_fermi_level_with_spin_orbit_per_eV_per_atom": null, "dimensions_of_bonding": 3, "is_polar": false, "nearest_neighbours_Å": {"Ge–Ge": 2.42, "Pt–Ge": 2.49, "Yb–Ge": 2.99, "Yb–Pt": 3.21}, "neighbours": {"Yb1": "4 Pt at 3.23 Å and 10 Ge (4 at 3.27, 4 at 3.36 and 2 at 3.37 Å)", "Yb2": "8 Ge (4 at 2.99, 2 at 3.00 and 2 at 3.08 Å) and 6 Pt (4 at 3.21 and 2 at 3.28 Å) [1 more Ge at 3.61 Å]", "Pt": "5 Ge (3 at 2.49, 1 at 2.50 and 1 at 2.63 Å) and 5 Yb (2 at 3.21, 2 at 3.23 and 1 at 3.28 Å)", "Ge1": "1 Ge at 2.43 Å, 2 Pt at 2.49 Å and 4 Yb at 3.36 Å [4 more Ge at 3.24 Å]", "Ge2": "1 Ge at 2.42 Å, 2 Pt at 2.50 Å and 6 Yb (2 at 3.00 and 4 at 3.27 Å)", "Ge3": "3 Pt (2 at 2.49 and 1 at 2.63 Å), 1 Ge at 2.63 Å and 4 Yb (2 at 2.99, 1 at 3.08 and 1 at 3.37 Å) [4 more Ge at 3.23 to 3.24 Å]"}, "shortest_distances_of_other_pairs_Å": {"Yb–Yb": 3.91, "Pt–Pt": 3.97}, "lowest_mixture_of_other_formulas": [{"formula": "YbPtGe", "space_group": "Pmmn", "share_of_atoms": 0.75, "formation_energy_eV_per_atom": -1.106, "structure_is_by_analogy": true}, {"formula": "Ge", "share_of_atoms": 0.25}], "energy_above_that_mixture_meV_per_atom": -25}, "structure": {"cell": {"a": 4.333, "b": 8.785, "c": 16.215}, "sites": [["Yb", "4g", 0, 0.2419, 0], ["Yb", "4i", 0, 0, 0.2023], ["Pt", "8l", 0, 0.2493, 0.3526], ["Ge", "4i", 0, 0, 0.4251], ["Ge", "4j", 0.5, 0, 0.0746], ["Ge", "8l", 0, 0.3503, 0.1997]], "relaxed_in": "r²SCAN", "before_relaxation": {"source": "a calculated one from the Materials Project", "space_group": "Immm", "cell": {"a": 4.376, "b": 8.926, "c": 16.202}, "sites": [["Yb", "4g", 0, 0.2409, 0], ["Yb", "4i", 0, 0, 0.203], ["Pt", "8l", 0, 0.2516, 0.3526], ["Ge", "4i", 0, 0, 0.4228], ["Ge", "4j", 0.5, 0, 0.0747], ["Ge", "8l", 0, 0.3521, 0.1993]]}}, "notes_on_the_results": {"notes": ["The values with spin–orbit coupling rest on a further run, with no atom moved. All the others leave it out. The states vary steeply with energy near the Fermi level, so their average can be far from the density at that level itself.", "The relaxed crystal is itself among the listed phases, one from the Materials Project, and the Materials Project or the COD lists a sample in its space group.", "Weak moments appear on a coarse mesh of k-points, but not on the finest. That is from parallel spins. Another start keeps up to 0.17 μB on an atom in its final run, but isn't counted as lower."]}, "run_times": {"relaxation_and_ground_state": ["r²SCAN single point, 2 runs (16 atoms): 19 s (120 k-points, light settings) and 41 s (45 k-points, spin-polarised) on 4 vCPUs (AMD EPYC).", "r²SCAN single point, 16 runs (spin-polarised): from 12 s (16 atoms, 120 k-points, light settings) to 2.1 min (32 atoms, 216 k-points) on 16 vCPUs (AMD EPYC), summing to 11 min.", "r²SCAN relaxation, 2 runs (16 atoms, 135 k-points, spin-polarised, 7 steps): 64 to 71 s each on 16 vCPUs (AMD EPYC).", "r²SCAN single point with band energies (16 atoms, 135 k-points, bands at 123 k-points): 20 s on 16 vCPUs (AMD EPYC).", "r²SCAN single point with density of states (16 atoms, 80 k-points, 640-point k-mesh for the density of states): 19 s on 16 vCPUs (AMD EPYC).", "r²SCAN+SOC single point with density of states (16 atoms, 80 k-points, 640-point k-mesh for the density of states): 80 s on 16 vCPUs (AMD EPYC).", "Together these used 4.0 vCPU-hours."]}}